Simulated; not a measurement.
{"title": "A matched pair for the selective deposition of Mo: MoCl₅, with no inhibitor, on Cu(111) and on SiO₂", "precursor": "MoCl₅ [molybdenum pentachloride]", "co-reactant": "H₂ [hydrogen]", "series": ["Selective deposition: MoCl₅ [molybdenum pentachloride], with no inhibitor, on two surfaces. The first is each member in turn, and the second is amorphous SiO₂ with 4.1 OH per nm²", "Selective deposition: each precursor, with no inhibitor, on two surfaces. The first is bare Cu(111), and the second is amorphous SiO₂ with 4.1 OH per nm²"], "method": "Plane-wave PAW DFT, on periodic slabs. Learned potentials quenched any glass and proposed the poses and paths, and r²SCAN+rVV10 refined the lowest, so it gives the structures, bond lengths and charges. The other functionals' energies are single points on those structures, with hybrids only where the slab has a gap. A lower pose or path may exist, and only a few sorts of first reaction were searched.", "known_errors": "Such calculations failed our test of whether they predict a measured selectivity. A kinetic rule, which we fixed beforehand, turned their energies into a call of growth on one surface, on the other, or with no selectivity. It was right for 22 of 50 published cases (44%), where always saying “no selectivity” is right for 25. Of the 25 selective cases it got 6 and had 3 backwards, and it called 9 of the other 25 selective. Where all the functionals agreed it was right for 19 of 38. On 24 further cases it got 11, as does that same guess. This tests the slabs, the energies and that rule together, and says nothing of any one energy's accuracy. The simpler comparisons of rates that are given here weren't tested themselves, and neither they nor the methods' agreement should be read as a forecast of whether or where a film grows. Each surface is one small, ideal patch, which is taken to stay as it is. A rate is that of the most reactive site that was found, however scarce, so a face with few such sites can seem as reactive as one with many. Steps, grain boundaries, dirt, later reactions, the precursor's decomposition in the gas and the growth of nuclei are left out, so a ratio of first steps' rates isn't a film's selectivity. This method's transition states missed our check against measurements: r²SCAN+rVV10 put 18 of 19, mostly of small molecules on silicon and metals, lower against the gas than experiments do, and was off by 0.38 eV on average (76% of their mean size, or 3.7 decades in a rate at 250 °C), and rev-vdW-DF2 by 0.30 eV (59%). A second check judged r²SCAN+rVV10's mean errors by pass marks that we fixed beforehand. Its measurements are mostly of small molecules, and its desorptions mostly of weakly bound ones, near 200 K. The 55 free-energy barriers to desorption from metals were 22% off, mostly too high, which passes, but is no better than guessing one value for all (rev-vdW-DF2 was 30% off, mostly too low, and misses). Without Au and Ag r²SCAN+rVV10's error is 32%, which would miss. The 31 on bare oxides and graphite were 18% off, which passes (rev-vdW-DF2 was 29% off, and misses). The 20 prefactors of desorption were 1.5 decades off, mostly too high, which only just passes, but is no better than guessing one value for all. The 16 free-energy barriers to a first reaction on metals were 26% off, mostly too low, which misses (rev-vdW-DF2 was 26% off, mostly too low, and misses). The 14 free-energy barriers to a layer's decomposition on metals were 51% off, mostly too high, which misses, and is no better than guessing one value for all (rev-vdW-DF2 was 50% off, and misses). The worst was four times too high, in a perfect layer that left its fragments no free site, and 3 more layers gave no value. The 10 chances that a precursor reacts at a collision were 4.2 decades off, too high in 8, which misses, and is no better than guessing one value for all (rev-vdW-DF2 was 4.0 decades off, too high in 8, and misses). About half of those references are our estimates from the dose that saturates a face, whereas the calculation is for its best site. The 12 chances that H₂ or CH₄ reacts at a collision with a metal were 1.6 decades off, too high in 12, which passes (rev-vdW-DF2 was 1.0 decades off, too high in 10, and passes). The 43 full layers' densities were 27% off, which misses. On metals the outcome was right for 42 of 43 molecules that react on heating, and 18 of 27 that leave whole, which misses. Another 5 of its slowest cases hadn't ended. No rate was checked for a precursor of Mo, Ru or Hf, on a native oxide, or for any precursor on a layer. The SiO₂ slab isn't in its lowest form. The values here count from the slab as it was prepared, unless they say otherwise.", "definitions": "Energies are electronic ones, in eV, with no zero-point term. A binding energy, a top and a reaction energy count from the surface and the molecule apart, and are negative where they lie lower. A reaction's top is its highest saddle, or what stands in for one, and its products may lie higher still. Its barrier is that top above the whole molecule's bound state, as it's given. No barrier was searched between that state and the gas or a path's start, so the desorption barrier is taken as the binding's size. A reaction's values are those of the site where its path was followed, and its product may lie lower at another. A table of the fastest reaction's rates takes each method's own fastest at each temperature. A star marks what is bound to the surface, and ·H a molecule or ligand that has taken up a hydrogen.", "rates": {"about": "Rates are by transition-state theory, from each named method's energies on r²SCAN+rVV10's structures, with a value for each temperature. The spread is the range of the methods' logarithms. rev-vdW-DF2 and optB88-vdW are close kin, so their agreement shows little. Gases are ideal, with their translation, rigid rotation, symmetry number and spin. Calculated vibrations are r²SCAN+rVV10's harmonic ones, of the whole molecule and of the surface's light atoms that it engages. A small imaginary one counts as real, and any under 50 cm⁻¹ is raised to that. Estimated vibrations come from a rule of ours, which turns a gas's rigid motions into soft vibrations and is fitted to calculated ones, so their prefactors are only typical ones. On 919 calculated states, most of them outside that fit, it misses the free energy's thermal part by 12% on average (about 13-fold in a rate at 280 °C), and by far more with bulky ligands, so it's shifted to match a like calculated state where there is one. Where H₂ meets a precursor's fragment, the estimate for a top or an added product is instead the median of the like calculated ones, which misses those by 7% on average. Every site is taken to cover 0.2 nm², to match the calculated one, to ignore its neighbours and to trap each molecule that strikes it while it's empty. Desorption follows from that by detailed balance. “At once” marks a constant over kT/h, about 10¹³ s⁻¹, where this theory fails and no spread is given. A reaction's rate is how fast an unreacted site is converted for good, if that were its only reaction. A product can fall back until its by-product leaves, or until a further step uses it up, which is assumed to take a second. Only the time that a site spends unreacted is counted, so a rate can exceed that step's. An H atom that splits off an arriving molecule on a metal is assumed not to return. The rate includes the wait for a molecule, so it can't exceed the collisions, and methods that all reach that limit may still differ on the barrier. Tunnelling, other conformers and a weakly bound molecule's free gliding are left out, so the spread isn't the whole error. These are single steps on an ideal face, and not rates of growth.", "celsius": [250, 400, 550], "pressures_Pa": {"precursor": 10, "co-reactant": 100}}, "surfaces": {"Cu(111)": {"is": "bare Cu(111)", "work_function_eV": {"r²SCAN+rVV10": 4.93}}, "SiO₂": {"is": "amorphous SiO₂ with 4.1 OH per nm²", "note": "This is one patch of 1.5 nm² of one glass, whose sites differ from each other and from other patches'. It has strained small rings, and hollows about 5 Å deep.", "slab's_band_edges_from_the_vacuum_eV": {"r²SCAN+rVV10": {"highest_filled": -8.15, "lowest_empty": -1.93}, "HSE06-D3(BJ)": {"highest_filled": -9.09, "lowest_empty": -1.75}}}}, "precursor_on_the_clean_surfaces": {"Cu(111)": {"cell": "0.88 nm², 64 atoms before the gas, 4×4 k-points and 510 eV", "whole_molecule": {"held_by": "3 bonds between its Mo and the face's Cu and 6 bonds between its Cl and the face's Cu", "shortest_distances_Å": {"its Mo to the face's Cu": 2.61, "its Cl to the face's Cu": 2.32}, "its_most_stretched_bond": "Mo–Cl, by 14%", "bader_charge_of_the_bound_molecule_e": -1.17, "binding_energy_eV": {"r²SCAN+rVV10": -3.84, "rev-vdW-DF2": -2.63, "optB88-vdW": -2.68, "spread": "1.21 eV (32%)"}, "vibrations": "calculated", "desorption": {"log10_prefactor_per_second_at_400_C": 17.2, "log10_rate_constant_per_second": {"r²SCAN+rVV10": [-18.5, -10.5, -5.5], "rev-vdW-DF2": [-6.9, -1.5, 1.9], "optB88-vdW": [-7.4, -1.9, 1.6], "spread": [11.6, 9.0, 7.4]}}}, "fastest_reaction_by_r²SCAN+rVV10_at_400_C": {"equation": "MoCl₅ → MoCl₄* + Cl*", "doubts": ["Some of these results are doubtful; see the notes after them."], "sort": "scission of its Mo–Cl bond", "lengths_at_its_top_Å": {"Mo–Cl, parting": 3.39}, "bader_charge_of_the_gas's_atoms_at_its_end_e": -1.53, "barrier_eV": {"r²SCAN+rVV10": 0.26, "rev-vdW-DF2": 0.24, "optB88-vdW": 0.24, "spread": "0.02 eV (8%)"}, "top_eV": {"r²SCAN+rVV10": -3.57, "rev-vdW-DF2": -2.39, "optB88-vdW": -2.44, "spread": "1.18 eV (33%)"}, "reaction_energy_eV": {"r²SCAN+rVV10": -4.16, "rev-vdW-DF2": -2.82, "optB88-vdW": -2.86, "spread": "1.34 eV (32%)"}, "vibrations": "calculated", "log10_prefactor_per_second_at_400_C": 12.7, "notes_on_the_results": {"doubts": ["By r²SCAN+rVV10 at 400 °C its product mostly falls back, so its rate rests on the assumed further step, and would be higher if that is quicker, as when its parts move apart on the metal or one of them desorbs."]}}, "log10_rate_of_the_fastest_reaction_per_site_per_second": {"r²SCAN+rVV10": [3.0, 2.3, 1.9], "rev-vdW-DF2": [1.7, 1.3, 1.0], "optB88-vdW": [1.6, 1.2, 1.0], "spread": [1.4, 1.1, 0.9]}}, "SiO₂": {"cell": "1.45 nm², 101 atoms before the gas, 1×1 k-points and 540 eV", "whole_molecule": {"held_by": "1 bond between its Mo and the face's O and 1 hydrogen bond between its Cl and the face's H", "shortest_distances_Å": {"its Mo to the face's O": 2.28, "its Cl to the face's H": 2.11}, "bader_charge_of_the_bound_molecule_e": -0.04, "binding_energy_eV": {"r²SCAN+rVV10": -1.08, "rev-vdW-DF2": -0.9, "optB88-vdW": -1.18, "HSE06-D3(BJ)": -1.15, "spread": "0.28 eV (26%)"}, "vibrations": "calculated", "desorption": {"log10_prefactor_per_second_at_400_C": 17.6, "log10_rate_constant_per_second": {"r²SCAN+rVV10": [8.3, 10.4, 11.7], "rev-vdW-DF2": [10.0, 11.7, 12.8], "optB88-vdW": [7.4, 9.7, 11.1], "HSE06-D3(BJ)": [7.6, 9.9, 11.3], "spread": [2.6, 2.0, 1.7]}}}, "fastest_reaction_by_r²SCAN+rVV10_at_400_C": {"equation": "O–H* + MoCl₅ → O–MoCl₄* + HCl", "doubts": ["Some of these results are doubtful; see the notes after them."], "sort": "exchange of its Cl with the face's O–H", "lengths_at_its_top_Å": {"O–H, parting": 1.83, "H–Cl, forming": 1.31, "Mo–O, forming": 1.96}, "barrier_eV": {"r²SCAN+rVV10": 0.66, "rev-vdW-DF2": 0.6, "optB88-vdW": 0.56, "HSE06-D3(BJ)": 0.64, "spread": "0.10 eV (15%)"}, "reaction_energy_with_the_by_product_in_the_gas_eV": {"r²SCAN+rVV10": -0.2, "rev-vdW-DF2": -0.15, "optB88-vdW": -0.4, "HSE06-D3(BJ)": -0.35, "spread": "0.25 eV (125%)"}, "the_same_with_the_product_settled_to_a_lower_form_which_the_rates_do_not_use_eV": {"r²SCAN+rVV10": -0.67, "rev-vdW-DF2": -0.5, "optB88-vdW": -0.65, "HSE06-D3(BJ)": -0.72, "spread": "0.22 eV (33%)"}, "desorption_barrier_of_the_by_product_eV": {"r²SCAN+rVV10": 0.34, "rev-vdW-DF2": 0.31, "optB88-vdW": 0.4, "HSE06-D3(BJ)": 0.37, "spread": "0.09 eV (26%)"}, "vibrations": "calculated", "log10_prefactor_per_second_at_400_C": 13.3, "notes_on_the_results": {"doubts": ["Another proposed path, which might be lower, came to nothing in DFT."]}}, "log10_rate_of_the_fastest_reaction_per_site_per_second": {"r²SCAN+rVV10": [3.1, 2.3, 1.8], "rev-vdW-DF2": [2.2, 1.6, 1.2], "optB88-vdW": [4.1, 3.7, 3.1], "HSE06-D3(BJ)": [3.8, 3.0, 2.4], "spread": [1.9, 2.1, 1.9]}, "other_reactions": [{"equation": "MoCl₅ → MoCl₄* + Cl*", "no_result": "DFT followed it, but its top, its product or its rate was unsound, so its values are left out. As calculated it wasn't clearly faster than those that are given, though it might be."}]}}, "co_reactant_on_the_clean_surface": {"Cu(111)": {"cell": "0.88 nm², 64 atoms before the gas, 4×4 k-points and 510 eV", "whole_molecule": {"held_by": "no bond or hydrogen bond, going by distances", "shortest_distances_Å": {"its H to the face's Cu": 2.99}, "bader_charge_of_the_bound_molecule_e": -0.01, "binding_energy_eV": {"r²SCAN+rVV10": -0.04, "rev-vdW-DF2": -0.04, "optB88-vdW": -0.06, "spread": "0.02 eV"}, "vibrations": "calculated", "desorption": {"log10_prefactor_per_second_at_400_C": 11.2, "log10_rate_constant_per_second": {"r²SCAN+rVV10": [11.8, 11.7, 11.6], "rev-vdW-DF2": [11.9, 11.7, 11.6], "optB88-vdW": [11.7, 11.6, 11.5], "spread": [0.2, 0.1, 0.1]}}}, "fastest_reaction_by_r²SCAN+rVV10_at_400_C": {"equation": "H₂ → H* + H*", "doubts": ["Some of these results are doubtful; see the notes after them."], "sort": "scission of its H–H bond", "lengths_at_its_top_Å": {"H–H, parting": 0.91}, "bader_charge_of_the_gas's_atoms_at_its_end_e": -0.6, "barrier_eV": {"r²SCAN+rVV10": 0.37, "rev-vdW-DF2": 0.57, "optB88-vdW": 0.68, "spread": "0.31 eV (84%)"}, "top_eV": {"r²SCAN+rVV10": 0.33, "rev-vdW-DF2": 0.53, "optB88-vdW": 0.62, "spread": "0.29 eV (88%)"}, "reaction_energy_eV": {"r²SCAN+rVV10": -0.73, "rev-vdW-DF2": -0.38, "optB88-vdW": -0.28, "spread": "0.45 eV (62%)"}, "vibrations": "calculated", "log10_prefactor_per_second_at_400_C": 9.6, "notes_on_the_results": {"doubts": ["By r²SCAN+rVV10 at 400 °C its H could return within a second, so its rate holds only if that H is carried off.", "Its reaction energy is that of a lower form of the product, to which no way was calculated."]}}, "log10_rate_of_the_fastest_reaction_per_site_per_second": {"r²SCAN+rVV10": [1.4, 2.0, 2.4], "rev-vdW-DF2": [-0.6, 0.5, 1.2], "optB88-vdW": [-1.5, -0.2, 0.6], "spread": [2.9, 2.2, 1.8]}}}, "comparison": {"about": "These are calculated steps on ideal slabs, and no forecast of whether or where a film grows, even where the methods agree. A rule that we built on such steps called 22 of 50 published cases of selective deposition rightly (44%), where always saying “no selectivity” gets 25. What follows comes from the same states as the rates above. The precursor's uptake is how often an empty site gains it for at least a second. Where the bound molecule stays that long, every collision is assumed to count, less any that a calculated saddle before that state turns back. Otherwise it's the collisions times the chance of its likeliest reaction that leaves its central atom there. It has a range where a product can fall back or carry that atom off, or where the whole molecule, if it ignored its neighbours, would fill most sites but leaves within a second, as the further step that uses that state up takes a second or no time. Where r²SCAN+rVV10 has a by-product leave within that second, its calculated exit is the further step, and gives no range.", "log10_of_the_precursor's_uptake_on_Cu(111)_over_that_on_SiO₂": {"r²SCAN+rVV10": [1.0, 1.8, 2.2], "rev-vdW-DF2": [2.0, 2.5, 1.9], "optB88-vdW": [0.0, 0.4, 0.3], "spread": [2.0, 2.1, 1.9]}, "at_400_C": "By r²SCAN+rVV10, on Cu(111) the precursor binds by 3.8 eV and stays, and is assumed to be taken up at every collision, which is an upper limit, as any barrier on its way in is left out. On SiO₂ the precursor is taken up by reacting (O–H* + MoCl₅ → O–MoCl₄* + HCl), at about 10^2 s⁻¹. On SiO₂ that reaction may have an easier way than the one that is given, so the rate may be too low. Its calculated uptake is at least tenfold faster on Cu(111) by r²SCAN+rVV10 and rev-vdW-DF2, but within tenfold on the two by optB88-vdW. It's over 1 s⁻¹ on both by all 3 methods."}, "run_times": {"about": "Measured hours of all the calculations that this pair draws on, most of which other records share. A card is a GPU.", "programs": ["dft", "dft", "PET-MAD-S 1.6.0", "simple-dftd3 1.7"], "r²SCAN+rVV10": {"core_hours": 692.05}, "rev-vdW-DF2": {"core_hours": 25.27}, "optB88-vdW": {"core_hours": 23.72}, "HSE06-D3(BJ)": {"core_hours": 6.76, "card_hours": 0.06}, "ωB97M-V": {"core_hours": 2.57}, "searches, and other runs": {"core_hours": 70.09, "card_hours": 0.05}}}